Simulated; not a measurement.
{"formula": "RhSbSe4", "space_group": "C2/m", "property": "one free layer's structure and bands, and the energy to peel it off the crystal", "method": {"name": "r²SCAN+rVV10, with HSE06 for the gap that is marked so", "program": "dft", "known_error": "In our tests its exfoliation energies lay within the wide scatter of measurements for three crystals and 35% under the one measurement for a fourth, the gaps of 11 monolayers were on average a fifth narrower than tunnelling spectra give on a substrate (which itself narrows them), and the ionisation energies of three dichalcogenides were within 0.15 eV of the usual values on a substrate, so that with the narrow gaps their affinities came out 0.4 to 0.6 eV too large, while wide-gap BN's ionisation energy was 1.5 eV too small. Those tests were all without HSE06."}, "notes": ["The layer's other figures leave out spin–orbit coupling.", "The shortest contact between the crystal's layers is Se–Se.", "The layer was relaxed with about 14 Å of vacuum between its images, keeping its symmetry, and wasn't tested for distortions or unstable vibrations. Its cell is converged to about 0.3% by its stress, with any steps made between relaxations in fixed cells.", "The space group and the ground state are the bulk crystal's, as are the sizes of the errors in the later notes, though their warnings about the method hold for the layer too."], "caution": "Some of these results are doubtful; see the notes after them.", "structure": {"free_layer": {"layer_group_in_its_standard_setting": "p2/m11", "cell": {"a": 3.725, "b": 6.443, "gamma": 90.0}, "columns": ["element", "x", "y", "height_Å"], "atoms": [["Rh", 0.0, 0.0, 0.0], ["Sb", 0.5, 0.5, 0.0], ["Se", 0.0, 0.3089, -1.504], ["Se", 0.5, 0.8494, -1.363], ["Se", 0.5, 0.1506, 1.363], ["Se", 0.0, 0.6911, 1.504]], "relaxed_in": "r²SCAN+rVV10"}, "bulk_crystal": {"cell": {"a": 11.935, "b": 3.738, "c": 6.463, "beta": 100.68}, "sites": [["Rh", "2a", 0, 0, 0], ["Sb", "2d", 0, 0.5, 0.5], ["Se", "4i", 0.1279, 0, 0.3518], ["Se", "4i", 0.3839, 0, 0.1098]], "relaxed_in": "r²SCAN+rVV10", "starting_structure": "a calculated one from the Alexandria database"}}, "values": {"exfoliation_energy_meV_per_Å2": 20.4, "exfoliation_energy_meV_per_atom": 82, "layer_band_gap_eV": 0.89, "layer_gap_is_direct": false, "layer_least_direct_gap_eV": 1.13, "layer_valence_top_at": "Γ", "layer_conduction_bottom_at": "S", "layer_band_gap_hse06_eV": 1.23, "layer_band_gap_with_spin_orbit_eV": 0.89, "layer_ionisation_energy_eV": 5.85, "layer_electron_affinity_eV": 4.96, "layer_magnetic_order": "none", "layer_thickness_between_outermost_nuclei_Å": 3.01, "layer_strain_when_freed_percent": -0.3, "layer_spacing_in_the_crystal_Å": 5.86, "shortest_contact_between_layers_Å": 3.68}, "ground_state": {"method": "r²SCAN+rVV10", "program": "dft", "energy_above_hull_meV_per_atom": 0, "magnetic_order": "none"}, "notes_on_the_results": {"notes": ["Where the edges lie is less sure than the gap, since other valleys may come close.", "In HSE06, by the DFT code, at the same positions and without spin–orbit coupling, the layer's gap is 1.23 eV, indirect by 0.23 eV. The crystal's gap in HSE06 is 0.63 eV.", "In the DFT code's r²SCAN+rVV10, the layer's gap is 0.89 eV with spin–orbit coupling and 0.89 eV without.", "The remaining notes are on the crystal's structure and ground state.", "In r²SCAN+rVV10, a gap as narrow as this crystal's is often half the real one, or less."]}, "run_times": {"this_property": ["r²SCAN+rVV10 single point, 10 runs (6 atoms): from 10 s (45 k-points, cell with vacuum) to 23 s (315 k-points) on 4 vCPUs (AMD EPYC), summing to 2.9 min.", "r²SCAN+rVV10 single point (6 atoms, 315 k-points): 8 s on 16 vCPUs (AMD EPYC).", "r²SCAN+rVV10 relaxation in a fixed cell, 4 runs (6 atoms, 45 k-points, cell with vacuum): from 7 s to 8 s (both of those: 4 steps) on 16 vCPUs (AMD EPYC), summing to 29 s.", "r²SCAN+rVV10 single point with band energies, 2 runs (6 atoms, 45 k-points, bands at 108 k-points, cell with vacuum): 10 to 11 s each on 16 vCPUs (AMD EPYC).", "r²SCAN+rVV10 single point with band energies, 2 runs (6 atoms, 45 k-points, bands at 22 k-points, cell with vacuum): 11 to 16 s each on 4 vCPUs (AMD EPYC).", "HSE06 single point with band energies (6 atoms, 50 k-points, bands at 4 k-points): 20 s on 32 vCPUs (AMD EPYC).", "HSE06 single point with band energies (6 atoms, 135 k-points, bands at 4 k-points): 28 s on 16 vCPUs (AMD EPYC).", "HSE06 single point (6 atoms, 50 k-points): 83 s on 32 vCPUs (AMD EPYC).", "HSE06 single point (6 atoms, 135 k-points): 59 s on 16 vCPUs (AMD EPYC).", "r²SCAN+rVV10+SOC single point with band energies (6 atoms, 30 k-points, bands at 14 k-points): 16 s on 16 vCPUs (AMD EPYC).", "Together these used 1.9 vCPU-hours."]}}